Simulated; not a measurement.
{"formula": "Sr2RhGe", "space_group": "R3m", "property": "plasma frequency and Fermi velocity", "method": {"name": "r²SCAN+rVV10", "program": "The DFT code and BoltzTraP2 26.3.1", "known_error": "In our tests on 28 metals, its plasma frequencies missed the measured ones by 13% in the median and were mostly too high, most of all in the magnets Fe and FeSn, at 1.7 and 2.6 times the measured."}, "notes": ["BoltzTraP2 interpolated the bands from 438 irreducible k-points. The sums over the Fermi surface are at 300 K, without spin–orbit coupling. The plasma frequency is Drude's, unscreened. All electrons are taken to have one mean free path λ, which isn't calculated. Correlations that make electrons heavier are left out."], "values": {"plasma_frequency_eV": 4.09, "rms_fermi_velocity_1e5_m_per_s": 5.3, "resistivity_times_mean_free_path_1e-16_ohm_m2": 16.4, "lowest_plasma_frequency_eV": 2.19, "highest_plasma_frequency_eV": 4.76, "resistivity_times_mean_free_path_along_best_axis_1e-16_ohm_m2": 12.5, "resistivity_times_mean_free_path_along_worst_axis_1e-16_ohm_m2": 42.9}, "structure": {"cell": {"a": 4.276, "c": 24.602}, "sites": [["Sr", "3a", 0, 0, 0], ["Sr", "3a", 0, 0, 0.1684], ["Rh", "3a", 0, 0, 0.4174], ["Ge", "3a", 0, 0, 0.7509]], "relaxed_in": "r²SCAN+rVV10", "starting_structure": "a calculated one from the Alexandria database"}, "ground_state": {"method": "r²SCAN+rVV10", "program": "dft", "energy_above_hull_meV_per_atom": 54, "magnetic_order": "none"}, "notes_on_the_results": {"notes": ["The plasma frequency is 4.76 eV in the ab plane and 2.19 along c, with a root mean square of 4.09. On their own k-mesh, these sums have 0.74 states per eV and atom at the Fermi level.", "The resistivity times λ is 12.5 × 10⁻¹⁶ Ω m² in the ab plane and 42.9 along c, with a harmonic mean of 16.4."]}, "run_times": {"this_property": ["r²SCAN+rVV10 single point with band energies, 2 runs (4 atoms, 392 k-points): 12 s (bands at 66 k-points) and 19 s (bands at 169 k-points) on 4 vCPUs (AMD EPYC).", "r²SCAN+rVV10 single point with band energies, 3 runs (4 atoms, 392 k-points): from 9 s (bands at 438 k-points) to 10 s (bands at 320 k-points) on 16 vCPUs (AMD EPYC), summing to 28 s.", "BoltzTraP2, band interpolation and Boltzmann transport, 3 runs (4 atoms): from 6 s (3 bands, 66 irreducible k-points) to 7 s (4 bands, 438 irreducible k-points) on 4 vCPUs (AMD EPYC), summing to 19 s.", "Together these used 11 vCPU-minutes."]}}